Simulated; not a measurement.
{"material": "3 layers of WSe₂, stacked as AbA BcB CaC", "series": ["3 layers of WSe₂: the stacking changes", "WSe₂ in rhombohedral (ABC) stacking: the number of layers changes"], "method": "Plane-wave PAW DFT in VASP, with static nuclei and a dipole correction, for a free-standing stack. It's relaxed in r²SCAN+rVV10 at 380 eV and 12×12 k-points, and again in each of rev-vdW-DF2, optB86b-vdW and LDA, on that method's own lattice. The lattice is the lone layer's. HSE06-D3(BJ) gives single points on the r²SCAN+rVV10 structures, at 350 eV and 9×9 k-points. Levels are generalised Kohn–Sham ones, on the mesh and the lines of symmetry, or for HSE06 on its mesh and at the main method's edges and valleys. Spin–orbit coupling is left out unless it's named, and starts with spin were tried in r²SCAN+rVV10. Each layer's type of structure is assumed, and it may never have been made in that form. The stacking is chosen, and keeps its threefold symmetry. It needn't be the lowest. The FFT grids are set by hand, so that compared runs share them, and VASP warns wherever one is under its accurate size.", "definitions": "A stacking's letters are its planes' sites from the bottom, with capitals for the anions and a space between layers. Two layers are parallel if the sites run the same way from the first plane of each to its second. The binding energy is against the layers alone on the same lattice, per area of one interface, and a spacing is between the facing planes of atoms. The potential's step is the electrostatic potential in the vacuum above less that below, and so is positive where the dipole points up. An electron's vacuum level is that much higher below than above. The polarisation is the dipole per area, which is ε₀ times the step. The moved electrons are those that cross the middle of a gap as the layers are put together.", "known_errors": ["Against measurements, r²SCAN+rVV10's mean absolute error, as a share of their mean, is 16% for the steps of BN's and four dichalcogenides' parallel stacks of 2 to 6 layers (chiefly Wang et al., arXiv:2108.07659, and Cao et al., arXiv:2407.20303; 14 values, mostly too low; 18% in changes between like cases, with 13 of 16 the right way; mark met); 0.3% for hexagonal layers' lattice constants, against their bulk crystals' (11 values, mostly too high; 2.2% in changes between like cases, with 53 of 53 the right way; mark met); 1.6% for the distances between layers' middles, against their bulk crystals' (13 values, mostly too high; 3.4% in changes between like cases, with 67 of 67 the right way; mark met). The marks are our own, and were set beforehand.", "r²SCAN+rVV10's steps are 10% off measured ones in bilayers and 20% in thicker stacks, for BN and dichalcogenides. It puts MoS₂'s above those of WS₂, MoSe₂ and WSe₂, where the one study of all four puts it lowest.", "The LDA has no long-range dispersion. Its binding energies in an early sample of bilayers differ from r²SCAN+rVV10's by 34% (144 cases, mostly below, and 50% at worst).", "Band edges and gaps weren't checked against measurements. These methods' gaps, HSE06's included, are usually under a free layer's quasiparticle gap."], "layers": [{"layer": "WSe₂", "structure": "trigonal prismatic (H)", "r²SCAN+rVV10": {"own_lattice_constant_A": 3.303, "strain_percent": 0.0, "size_of_its_own_step_V": 0.0}}], "each_layer_against_the_one_below": ["parallel", "parallel"], "lattice_constant_A": {"r²SCAN+rVV10": 3.303, "rev-vdW-DF2": 3.299, "optB86b-vdW": 3.297, "LDA": 3.252}, "binding_energy_meV_per_A2": {"r²SCAN+rVV10": 21.64, "LDA": 12.5}, "spacings_from_the_bottom_A": {"r²SCAN+rVV10": [3.282, 3.282], "rev-vdW-DF2": [3.184, 3.184], "optB86b-vdW": [3.197, 3.197], "LDA": [3.08, 3.081]}, "potential's_step_mV": {"r²SCAN+rVV10": -95.1, "rev-vdW-DF2": -106.7, "optB86b-vdW": -101.4, "LDA": -132.6, "HSE06-D3(BJ)": -88.9}, "methods_agree_on_its_sign": "yes", "polarisation_pC_per_m": {"r²SCAN+rVV10": -0.842, "rev-vdW-DF2": -0.945, "optB86b-vdW": -0.898, "LDA": -1.174, "HSE06-D3(BJ)": -0.787}, "rise_of_the_mean_potential_at_the_atoms_from_each_layer_to_the_next_mV": {"r²SCAN+rVV10": [-39.9, -53.7], "rev-vdW-DF2": [-42.7, -62.0], "rev-vdW-DF2 with spin–orbit coupling": [-42.4, -61.3], "optB86b-vdW": [-41.1, -58.5], "LDA": [-51.9, -77.9], "HSE06": [-36.8, -51.0]}, "electrons_moved_up_across_each_gap_1e12_per_cm2": {"r²SCAN+rVV10": [1.33, 1.47]}, "gap_eV": {"r²SCAN+rVV10": 1.37, "rev-vdW-DF2": 1.168, "rev-vdW-DF2 with spin–orbit coupling": 0.966, "optB86b-vdW": 1.194, "LDA": 1.095, "HSE06": 1.771}, "valence_and_conduction_edges_against_the_vacuum_above_eV": {"r²SCAN+rVV10": [-5.171, -3.801], "rev-vdW-DF2": [-5.185, -4.017], "rev-vdW-DF2 with spin–orbit coupling": [-5.085, -4.119], "optB86b-vdW": [-5.147, -3.953], "LDA": [-5.177, -4.082], "HSE06": [-5.348, -3.577]}, "their_places": {"r²SCAN+rVV10": ["Γ, with 16%, 58% and 27% on the layers from the bottom", "0.53 of the way from Γ to K, with 37%, 46% and 16% on the layers from the bottom"], "rev-vdW-DF2 with spin–orbit coupling": ["K, with 0%, 1% and 99% on the layers from the bottom", "0.56 of the way from Γ to K, with 39%, 45% and 16% on the layers from the bottom"], "HSE06": ["Γ, with 16%, 58% and 26% on the layers from the bottom", "0.53 of the way from Γ to K, with 36%, 46% and 17% on the layers from the bottom"]}, "r²SCAN+rVV10_structure": {"cell_A": [[2.8606, -1.6516, 0.0], [2.8606, 1.6516, 0.0], [0.0, 0.0, 31.0]], "fractional_positions": {"Se": "0.0000 0.0000 0.2328; 0.0000 0.0000 0.3403; 0.3333 0.3333 0.4462; 0.3333 0.3333 0.5538; 0.6667 0.6667 0.6597; 0.6667 0.6667 0.7672", "W": "0.3333 0.3333 0.2865; 0.6667 0.6667 0.5000; 0.0000 0.0000 0.7135"}}, "run_times": ["r²SCAN+rVV10 relaxation in VASP, 3 runs (3 atoms): 64 to 112 s each on 8 vCPUs (AMD EPYC).", "r²SCAN+rVV10 relaxation in VASP (9 atoms): 371 s on 16 vCPUs (AMD EPYC).", "r²SCAN+rVV10 single point and bands in VASP (9 atoms): 1,160 s on 16 vCPUs (AMD EPYC).", "rev-vdW-DF2 relaxation in VASP, 3 runs (3 to 9 atoms): 59 to 252 s each on 8 vCPUs (AMD EPYC).", "rev-vdW-DF2 single point and bands in VASP (9 atoms): 103 s on 16 vCPUs (Intel Xeon).", "rev-vdW-DF2 single point and bands with spin–orbit coupling in VASP (9 atoms): 299 s on 32 vCPUs (AMD EPYC).", "optB86b-vdW relaxation in VASP, 3 runs (3 to 9 atoms): 62 to 272 s each on 8 vCPUs (AMD EPYC, Intel Xeon).", "optB86b-vdW single point and bands in VASP (9 atoms): 80 s on 16 vCPUs (Intel Xeon).", "LDA relaxation in VASP, 3 runs (3 to 9 atoms): 25 to 251 s each on 8 vCPUs (AMD EPYC).", "LDA single point and bands in VASP (9 atoms): 93 s on 16 vCPUs (AMD EPYC).", "r²SCAN+rVV10 single points with spin in VASP (9 atoms): 5,570 s on 16 vCPUs (AMD EPYC).", "r²SCAN+rVV10 single points of the layers, together and alone, in VASP (9 atoms): 277 s on 16 vCPUs (AMD EPYC).", "HSE06-D3(BJ) single point in VASP (9 atoms): 1,814 s on 32 vCPUs (AMD EPYC)."]}